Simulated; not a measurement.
{"formula": "LiCaGaF6", "space_group": "P-31c", "property": "Seebeck coefficient against doping and temperature", "of": {"carriers": "electrons"}, "method": {"name": "Boltzmann equation at a constant relaxation time, on r²SCAN's bands with spin–orbit coupling", "program": "The DFT code and BoltzTraP2 26.3.1", "known_error": "In our only tests with gaps over 1 eV in r²SCAN, on three oxides and TiCoSb, whose gaps reach 2.2 eV, it fell short of all 14 measured coefficients, typically by a third. Our checks add no k-points between the lines that a note describes, so a value can occasionally be off by several times what they show, above all where many bands cross near an edge, as in a supercell."}, "notes": ["Each mass is that of one parabolic band with as many electrons and the same conductivity or Seebeck coefficient.", "The values without an axis are for grains of all orientations side by side.", "While one sign of carrier conducts, the coefficient depends on how the relaxation time changes with energy, and not on its length. The second set of values has scattering in proportion to the density of states, which in doped crystals missed measurements by more, nearly always falling short, and sometimes had the wrong sign.", "The highest power factor is sought among the dopings of 10¹⁷ to 10²¹ per cm³ that give the coefficient the carriers' own sign, and leave the Fermi level within 0.5 eV of the gap.", "Doping only moves the Fermi level in the static crystal's bands, which is crude at 10²¹ per cm³. Phonon drag and polarons are left out, and whether the crystal can be so doped or so heated isn't calculated.", "The remaining notes are on the crystal's structure and ground state.", "The gap of a halide in r²SCAN is typically 25 to 35% too narrow, by our tests."], "structure": {"cell": {"a": 5.065, "c": 9.771}, "sites": [["Li", "2c", "1/3", "2/3", 0.25], ["Ca", "2b", 0, 0, 0], ["Ga", "2d", "2/3", "1/3", 0.25], ["F", "12i", 0.017, 0.3665, 0.6407]], "relaxed_in": "r²SCAN", "starting_structure": "a calculated one from the Materials Project"}, "values": {"net_doping_per_cm3": [1e+18, 1e+19, 1e+20, 1e+21], "seebeck_coefficient_microvolt_per_K": {"300 K": [-431, -238, -83, null], "600 K": [-521, -325, -145, null], "900 K": [-575, -378, -190, null]}, "seebeck_coefficient_with_scattering_by_density_of_states_microvolt_per_K": {"300 K": [-387, -197, null, null], "600 K": [-475, -279, -107, null], "900 K": [-526, -329, -146, null]}, "seebeck_coefficient_by_axis_microvolt_per_K": {"a": {"300 K": [-431, -238, -83, null], "600 K": [-521, -325, -145, null], "900 K": [-575, -377, -190, null]}, "c": {"300 K": [null, null, null, null], "600 K": [-521, -325, -145, null], "900 K": [-575, -378, -190, null]}}, "conductivity_over_relaxation_time_1e18_per_ohm_m_s": {"300 K": [0.045, 0.45, 4.4, null], "600 K": [0.044, 0.44, 4.3, null], "900 K": [0.043, 0.43, 4.2, null]}, "conductivity_over_relaxation_time_by_axis_1e18_per_ohm_m_s": {"a": {"300 K": [0.045, 0.45, 4.4, null], "600 K": [0.044, 0.44, 4.3, null], "900 K": [0.043, 0.43, 4.2, null]}, "c": {"300 K": [null, null, 4.4, null], "600 K": [0.044, 0.44, 4.3, null], "900 K": [0.043, 0.43, 4.2, null]}}, "fermi_level_above_the_conduction_band_bottom_eV": {"300 K": [-0.06, 0.0, 0.12, null], "600 K": [-0.18, -0.06, 0.1, null], "900 K": [-0.32, -0.14, 0.07, null]}, "conductivity_mass_in_electron_masses": {"300 K": [0.63, 0.63, 0.64, null], "600 K": [0.64, 0.64, 0.65, null], "900 K": [0.66, 0.66, 0.67, null]}, "seebeck_mass_in_electron_masses": {"300 K": [0.62, 0.62, 0.62, null], "600 K": [0.62, 0.62, 0.63, null], "900 K": [0.63, 0.63, 0.63, null]}, "highest_power_factor_over_relaxation_time_1e10_W_per_m_K2_s": {"300 K": 3.3, "600 K": null, "900 K": 16}, "doping_at_that_power_factor_per_cm3": {"300 K": 4e+19, "600 K": null, "900 K": 2e+20}, "seebeck_coefficient_at_that_power_factor_microvolt_per_K": {"300 K": -131, "600 K": null, "900 K": -136}, "gap_of_these_bands_eV": 7.68}, "ground_state": {"method": "r²SCAN", "program": "dft", "energy_above_hull_meV_per_atom": 0, "magnetic_order": "none"}, "notes_on_the_results": {"notes": ["The bands have a gap of 7.68 eV, against a gap of 7.68 eV without spin–orbit coupling.", "Within 0.3 eV of their bottom, the conduction bands have minima at Γ (one valley).", "The sums count the calculated bands' states within 1.2 eV of the band edges, with BoltzTraP2's limit on the Fermi function's argument (fd._FD_XMAX) set to 60. For the second set, our script finds the mean squared velocity at each energy in bins of 0.005 meV, on up to eight randomly shifted k-meshes.", "BoltzTraP2 interpolated the bands from 175 k-points that symmetry leaves distinct, and misses further points near the edges by about 3 meV. The crystal's lattice planes lie up to 9.8 Å apart, so each k-point near a band edge was put on a line of 16 across the zone, at right angles to those planes. As a check, the sums were repeated with lines of half as many, and with a Fourier series that is smoother from one line to the next, each time with other random shifts. That changes the given tables of Seebeck coefficients and conductivities by 5% or less, with a coefficient's size taken as at least 86 μV/K and at most 500. Any that it changes by over 5%, or doesn't give, is null, as is an axis's coefficient wherever its conductivity is. So is any mass or power factor that rests on one, or itself changes by over 10%, or whose best doping isn't settled.", "A Seebeck coefficient is also null where the Fermi level would lie over 0.5 eV beyond the gap, which wasn't calculated."]}, "run_times": {"this_property": ["r²SCAN+SOC single point with band energies, 2 runs (18 atoms, 48 k-points): 17 s (bands at 35 k-points) and 23 s (bands at 56 k-points) on 16 vCPUs (Intel Xeon).", "r²SCAN+SOC single point with band energies (18 atoms, 48 k-points, bands at 130 k-points): 94 s on 16 vCPUs (Intel Xeon).", "BoltzTraP2, band interpolation and Boltzmann transport, 3 runs (18 atoms, 24 bands): from 41 s (175 irreducible k-points) to 52 s (91 irreducible k-points) on 4 vCPUs (AMD EPYC), summing to 2.3 min.", "BoltzTraP2, band interpolation and search for valleys (18 atoms, 24 bands, 51 irreducible k-points): 2 s on 4 vCPUs (AMD EPYC).", "Together these used 45 vCPU-minutes."]}}